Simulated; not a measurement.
{"formula": "In2Si0.2Ge1.8O7", "space_group": "C2/m", "property": "random alloy", "of": {"alloy": "In2(Si1-xGex)2O7", "x": 0.9}, "method": {"name": "r²SCAN on a special quasirandom cell of 110 atoms, at 0 K and without the entropy of mixing; the gap is HSE06's without spin–orbit coupling, self-consistent on one k-point, plus what a dense mesh adds in the end members, and with degenerate band edges averaged", "program": "The DFT code, and icet 4.0 for the arrangement", "known_error": "In our tests on 31 oxides and halides of Zn, Cd, Ga, In, Ge, Sn or Sb, HSE06's gap was nearly always narrower than the measured one, by 0.55 eV on average."}, "notes": ["In our tests two codes' mixing energies differed by up to 1.3 meV per atom, which here would be 0.08 eV in the interaction parameter.", "The cell holds only 2 Si atoms, so it is a rough stand-in for a random alloy, above all for the bowing.", "The distances are means over each shared site's 4 nearest atoms.", "Coordinates of k are in the reciprocal axes of the conventional cell."], "caution": "Some of these results are doubtful; see the notes after them.", "values": {"band_gap_eV": 3.93, "band_gap_with_spin_orbit_eV": 3.93, "gap_type": null, "valence_top_at": "near k = (0.29, 0, 0.39)", "conduction_bottom_at": "Γ", "least_direct_gap_eV": 3.96, "bowing_at_this_x_eV": 0.25, "end_members_gaps_in_this_structure_eV": {"In2Si2O7": 4.72, "In2Ge2O7": 3.86}, "mixing_energy_meV_per_atom": 0.9, "interaction_parameter_eV_per_shared_site": 0.057, "formation_energy_eV_per_atom": -1.904, "density_g_per_cm3": 5.62, "volume_Å3_per_atom": 12.85, "volume_above_vegards_law_percent": -0.2, "mean_nearest_neighbour_distances_Å": {"Si–O": 1.63, "Ge–O": 1.75}}, "structure": {"cell": {"a": 6.678, "b": 8.809, "c": 4.919, "beta": 102.4}, "sites": [["In", "4g", 0, 0.3073, 0], [{"Si": 0.1, "Ge": 0.9}, "4i", 0.232, 0, 0.4077], ["O", "2c", 0, 0, 0.5], ["O", "4i", 0.4056, 0, 0.7261], ["O", "8j", 0.2393, 0.1645, 0.2132]], "relaxed_in": "r²SCAN", "starting_structure": "one between the relaxed In2Si2O7 and In2Ge2O7, both begun in the structure of In2Si2O7, which is a measured one from the Crystallography Open Database"}, "ground_state": {"method": "r²SCAN", "program": "dft", "energy_above_hull_meV_per_atom": 4}, "notes_on_the_results": {"notes": ["The direct and indirect gaps are too close to tell which is the smaller.", "Among measured and predicted phases the hull is of In2Ge2O7 (Fd-3m) and In2Si2O7 (C2/m), and lies 3 meV per atom below the end members in this structure, from which the mixing energy is taken.", "The structure is the supercell's average, in In2Si2O7's symmetry, and the atoms lie up to 0.39 Å from its sites. A learned potential took the relaxation's first steps, and DFT finished it.", "The formation energy is relative to tetragonal In, diamond Ge, diamond Si and O₂ molecules.", "The In₂Ge₂O₇ on the hull lies 4 meV per atom below a measured form, which is in space group C2/m (COD 8100988)."]}, "run_times": {"this_property": ["r²SCAN single point, 2 runs (11 atoms): 6 s (80 k-points, spin-polarised) and 20 s (288 k-points) on 4 vCPUs (AMD EPYC).", "r²SCAN relaxation (11 atoms, 80 k-points, 5 steps): 11 s on 4 vCPUs (Intel Xeon 6975P-C).", "r²SCAN single point with band energies (11 atoms, 80 k-points, bands at 148 k-points): 3 s on 16 vCPUs (AMD EPYC).", "r²SCAN single point with band energies (11 atoms, 80 k-points, bands at 30 k-points): 8 s on 4 vCPUs (AMD EPYC).", "The learned potential PET-MAD, first guess at the structure, which DFT may not use (11 atoms): 15 s on 4 vCPUs (AMD EPYC).", "r²SCAN single point, 4 runs (11 atoms): from 8 s (80 k-points) to 13 s (288 k-points) on 4 vCPUs (Intel Xeon), summing to 40 s.", "r²SCAN relaxation (11 atoms, 75 k-points, 5 steps): 10 s on 4 vCPUs (Intel Xeon).", "r²SCAN relaxation (110 atoms, 2×2×2 k-mesh, 6 steps): 74 s on 16 vCPUs (Intel Xeon).", "r²SCAN single point with band energies, 4 runs (11 atoms): from 4 s (10 k-points, bands at 6 k-points) to 13 s (75 k-points, bands at 114 k-points) on 4 vCPUs (Intel Xeon), summing to 27 s.", "r²SCAN single point with band energies (110 atoms, 1 k-point, bands at 7 k-points): 18 s on 16 vCPUs (AMD EPYC).", "The learned potential PET-MAD, relaxations of the shaken end members, with the choice of their supercell (110 atoms): 2.0 min on 4 vCPUs (Intel Xeon).", "HSE06 single point with band energies, 4 runs (11 atoms, bands at 6 k-points): from 6 s (48 k-points) to 19 s (75 k-points) on 16 vCPUs, summing to 56 s.", "icet and the learned potential PET-MAD, search for a special quasirandom structure, and its relaxation to start DFT from (110 atoms): 85 s on 4 vCPUs (Intel Xeon).", "r²SCAN+SOC single point with band energies, 2 runs (11 atoms, 10 k-points, bands at 6 k-points): 10 to 11 s each on 4 vCPUs (Intel Xeon).", "HSE06 single point with unfolded bands (110 atoms, 1 k-point, bands at 6 k-points): 34 min on 16 vCPUs (Intel Xeon).", "Together these used 10 vCPU-hours.", "Its runs, timed or not, include those on its pure end members."]}}